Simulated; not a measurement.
{"formula": "Sr3ZrSi2O9", "space_group": "P2_1/c", "property": "band gap", "method": {"name": "HSE06, without phonons or spin–orbit coupling, but for the values that name the coupling", "program": "dft"}, "notes": ["Coordinates of k are in the reciprocal axes of the conventional cell."], "structure": {"cell": {"a": 7.597, "b": 10.368, "c": 10.943, "beta": 91.24}, "sites": [["Sr", "4e", 0.1182, 0.1594, 0.0804], ["Sr", "4e", 0.3688, 0.0796, 0.3856], ["Sr", "4e", 0.3697, 0.6841, 0.4053], ["Zr", "4e", 0.1192, 0.5582, 0.1122], ["Si", "4e", 0.1679, 0.6271, 0.6897], ["Si", "4e", 0.4069, 0.137, 0.7966], ["O", "4e", 0.0821, 0.5074, 0.7628], ["O", "4e", 0.0889, 0.1104, 0.5078], ["O", "4e", 0.1061, 0.7302, 0.2334], ["O", "4e", 0.1462, 0.6014, 0.5453], ["O", "4e", 0.3147, 0.0051, 0.7486], ["O", "4e", 0.3259, 0.6118, 0.0176], ["O", "4e", 0.359, 0.2368, 0.2154], ["O", "4e", 0.3797, 0.6132, 0.7315], ["O", "4e", 0.3813, 0.1646, 0.9401]], "relaxed_in": "r²SCAN", "starting_structure": "a guess, made by putting other elements into another crystal's structure, and relaxing or resizing it with learned potentials"}, "values": {"band_gap_eV": 6.22, "gap_type": "indirect", "valence_top_at": "zone-boundary point k = (0.5, 0, 0)", "conduction_bottom_at": "Γ", "least_direct_gap_eV": 6.29, "least_direct_gap_at": "Γ", "band_gap_with_spin_orbit_eV": 6.22}, "ground_state": {"method": "r²SCAN", "program": "dft", "energy_above_hull_meV_per_atom": 0, "band_gap_eV": 5.15, "magnetic_order": "none"}, "notes_on_the_results": {"notes": ["Spin–orbit coupling doesn't change the gap in r²SCAN on this structure, and so is taken not to change HSE06's."], "on_the_method": {"known_error": "In our tests on 19 crystals other than halides to which it gave over 6 eV, HSE06 missed the measured gap, mostly an edge of absorption, by 0.65 eV on average, and was usually too narrow."}}, "run_times": {"this_property": ["HSE06 single point with band energies (60 atoms, 8 k-points, bands at 5 k-points): 33 s on 32 vCPUs (AMD EPYC).", "r²SCAN+SOC single point with band energies (60 atoms, 12 k-points, with a search for the band edges over many further k-points): 67 s on 16 vCPUs (AMD EPYC).", "Together these used 35 vCPU-minutes.", "Of these, the runs added for a study of the band edges with spin–orbit coupling (methods run: r²SCAN+SOC) used 18 vCPU-minutes.", "A calculation may also rest on runs that weren't added for it."]}}